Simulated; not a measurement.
{"formula": "TiCu2P2", "space_group": "P6_3/mmc", "property": "magnetic ground state among collinear orders", "method": {"name": "r²SCAN", "program": "dft", "known_error": "On metals with no moment on V to Ni or in an f shell in our tests, it told rightly whether a magnet has a net moment or is an antiferromagnet in 4 of 7, gave moments to 7 of 18 that have no magnetic order, and made weak magnets' moments several times too large. Its competing phases and elements may have used any of our builds. Put on one zero, their energies agreed within 0.13 meV per atom in nine of ten, but about one magnetic run in fifty ended in another state."}, "notes": ["The moments are spins alone, and a site's is that within a sphere whose radius is about 0.4 of its atom's shortest bond."], "caution": "Some of these results are doubtful; see the notes after them.", "structure": {"cell": {"a": 3.72, "c": 11.963}, "sites": [["Ti", "2b", 0, 0, 0.25], ["Cu", "4f", "1/3", "2/3", 0.0698], ["P", "4f", "1/3", "2/3", 0.6294]], "relaxed_in": "r²SCAN", "starting_structure": "a calculated one from the Open Quantum Materials Database"}, "values": {"magnetic_order": "antiferromagnetic", "kind_of_order_is_decided_in_this_method": false, "net_moment_μB_per_formula_unit": 0.0, "site_moments_μB": {"Ti": [0.27, -0.27]}, "list_of_orders": [{"order": "parallel spins", "energy_meV_per_magnetic_atom": 0}, {"order": "the ground state's order (spins opposed in half of the Ti–Ti pairs at 5.97 Å)", "energy_meV_per_magnetic_atom": 0.8}, {"order": "spins opposed in all of the Ti–Ti pairs at 5.97 Å", "energy_meV_per_magnetic_atom": 0.9}, {"order": "no moments", "energy_meV_per_magnetic_atom": 6.3}]}, "ground_state": {"method": "r²SCAN", "program": "dft", "energy_above_hull_meV_per_atom": 67}, "notes_on_the_results": {"notes": ["By their coarse meshes of k-points, the list's energies can be several meV off.", "The crystal lies 67 meV per atom above another structure of this formula, one built by analogy with a form of HfCu₂P₂, in space group P-3m1.", "The magnetic order is undecided, since the lowest states are too close to rank with confidence. One of them has a net moment of 0.3 μB per formula unit, and the values are for another. Spins are parallel out to 3.72 Å, and opposed in half of the Ti–Ti pairs at 5.98 Å and in none at 6.44 Å. The spins form (001) layers 6.0 Å apart, two up and two down. DFT often gives a metal weak moments that the real one lacks, so this one's may not be real.", "This is the lowest state found from eight collinear starts. The list's distances and energies, per Ti, are from rougher runs with fewer k-points, on the structure relaxed from parallel spins. With the two compared states relaxed and with the full k-points, this state lies 0.9 meV per Ti below parallel spins."]}}